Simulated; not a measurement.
{"formula": "Pa4VO10", "space_group": "R-3m", "property": "orbital make-up of the electronic states", "method": {"name": "r²SCAN, with Löwdin's projections of the states", "program": "our DFT code", "known_error": "In our tests on 61 crystals, our DFT code and VASP agreed within 0.05 eV on a centre and 1 point on a share nine times in ten, but another choice of orbitals often changes a share by 10 to 60% of itself, and typically moves a centre by 0.1 eV, or by 0.3 for an early metal's d and 0.7 for a metal's p."}, "notes": ["Our DFT code projects the states on free atoms' orbitals, made orthogonal by Löwdin's method, and our own script averages over energy, so counts and shares are approximate.", "A shell's centre is the mean energy of the middle 80% of its filled states, over all its element's atoms, and its marks are the means around their 10% and 90% points. Its count includes its share of the bonds, so a formally empty shell has one too.", "What a shell has below the lowest energy that is counted, as in the 2s bands of N, O and F, is left out, so its count can be short.", "Energies are from the Fermi level, and states are counted down to −12 eV. A shell may have gaps between its marks, so its centre is a mean and needn't be a level. Weight in a distant band can pull a mark far out, and the centre too.", "In reality the 5f states of Pa are much changed by spin–orbit coupling and by correlation, which are left out, so their figures are only a rough guide.", "Densities of states are of both spins, and are converged to about 5%, except beside narrow peaks and in dips. Those at the Fermi level are averaged over about 0.1 eV, so beside a steep edge they take in its tail.", "The rest of the states lies in shells that aren't named, such as most elements' outer s, or in no orbital, as between the atoms. Most metals' empty p shells aren't projected on, so their neighbours' counts and shares take in part of that weight.", "The d shell of Pa is wide enough to take in part of the neighbours' states, so its weight in the filled states and at the Fermi level can be too high.", "The remaining notes are on the crystal's structure and ground state.", "Few compounds of Pa have been made, so a missing competing phase is likelier than usual.", "r²SCAN puts the filled 5f levels of protactinium too high and the empty ones too low, which can close a gap, and then makes its magnetic order unreliable.", "Without a U, r²SCAN can turn an insulating oxide or halide with moments into a metal.", "r²SCAN can give a metal moments that are too large, or that the real one lacks, and can choose the wrong order."], "caution": "The crystal's structure or ground state is in some doubt; see the notes after the results.", "structure": {"cell": {"a": 3.833, "c": 44.876}, "sites": [["Pa", "6c", 0, 0, 0.2018], ["Pa", "6c", 0, 0, 0.3941], ["V", "3a", 0, 0, 0], ["O", "6c", 0, 0, 0.046], ["O", "6c", 0, 0, 0.1492], ["O", "6c", 0, 0, 0.2545], ["O", "6c", 0, 0, 0.3473], ["O", "6c", 0, 0, 0.4477]], "relaxed_in": "r²SCAN", "starting_structure": "a calculated one from the Alexandria database"}, "values": {"filled_shells": {"Pa 6d": {"electrons_per_atom": 1.5, "centre_eV": -7.08, "lower_mark_eV": -8.2, "upper_mark_eV": -4.1}, "Pa 5f": {"electrons_per_atom": 1.7, "centre_eV": -3.65, "lower_mark_eV": -6.9, "upper_mark_eV": -0.1}, "V 3d": {"electrons_per_atom": 3.2, "centre_eV": -3.11, "lower_mark_eV": -6.6, "upper_mark_eV": -1.3}, "O 2p": {"electrons_per_atom": 4.6, "centre_eV": -6.03, "lower_mark_eV": -7.8, "upper_mark_eV": -4.2}}, "states_at_the_fermi_level_per_eV_per_atom": 0.6, "mean_states_per_eV_per_atom_in_ranges_from_the_fermi_level": {"−1.5 to 0 eV": 0.13, "−0.3 to 0 eV": 0.58, "0 to 0.3 eV": 0.9, "0 to 1.5 eV": 2.02}, "shares_at_the_fermi_level_percent": {"Pa 5f": 73, "V 3d": 13, "Pa 6d": 9, "O 2p": 4, "the rest": 1}, "states_at_the_fermi_level_per_eV_per_atom_of_its_element": {"Pa 6d": 0.19, "Pa 5f": 1.63, "V 3d": 1.21, "O 2p": 0.036}}, "ground_state": {"method": "r²SCAN", "program": "our DFT code", "energy_above_hull_meV_per_atom": 66, "magnetic_order": "ferrimagnetic", "kind_of_order_is_decided_in_this_method": false}, "notes_on_the_results": {"notes": ["Within 1.5 eV of the Fermi level the density of states, per eV and atom and averaged over about 0.1 eV, is highest (2.91) at +1.25 eV. It stays above half of that from +0.33 to +1.48 eV. Unaveraged, it is under 0.002, as in a gap or a very light band, from about −1.58 to −0.38 eV.", "The remaining notes are on the crystal's structure and ground state.", "The magnetic order is undecided, since the lowest states are too close to rank with confidence.", "A distortion to a lower symmetry strains the crystal by up to 0.2%, which is averaged out in the structure that is given.", "Spin–orbit coupling takes the ground state's density of states at the Fermi level from 0.60 to 0.74 per eV per atom."]}, "run_times": {"this_property": ["Our DFT code, r²SCAN single point with density of states (30 atoms, 11×11×11 k-mesh, 20×20×20 k-mesh for the density of states, spin-polarised): 46 min on 32 vCPUs (Intel Xeon)."]}}